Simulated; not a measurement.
{"formula": "Bi3NbO7", "space_group": "C222_1", "property": "surface energy and band edges", "of": {"face": "(0 0 1)", "terminations": ["O, with O at 0.12 Å and BiNb at 0.41 Å beneath it as cut", "Bi2O3, with O at 1.49 Å beneath it as cut"]}, "method": {"name": "r²SCAN on a slab, with HSE06 for the band edges that are marked so", "program": "dft", "known_error": "In our tests on ten faces, ionisation energies were on average 0.4 eV off in HSE06 and 0.8 in r²SCAN, and up to 1.1 and 1.7 too low (MgO), and seven faces' affinities 0.3 and 0.4 eV off on average, and up to 0.9 and 1.2; the surface energy is untested."}, "notes": ["The cut breaks 14.0 Bi–O (2.23 to 2.67 Å) and 2.3 Nb–O (1.99 Å) bonds per nm², for the two new faces together.", "The slab's two sides differ, so its energy and stress are their means, and any pair of numbers is in the order of the terminations.", "The slab is bare and stoichiometric. A learned potential (PET-OMat) chose its cut and starting positions, from which r²SCAN relaxed it, with its middle held. A reconstruction may have been missed.", "The remaining notes are on the crystal's structure and ground state.", "With spin–orbit coupling a gap in r²SCAN is usually too narrow, so it needn't be nearer the real one than the gap without."], "caution": "Some of these results are doubtful; see the notes after them.", "values": {"mean_surface_energy_J_per_m2": 0.49, "ionisation_energy_eV": [5.86, 4.79], "electron_affinity_eV": [3.51, 2.44], "ionisation_energy_hse06_eV": [6.3, 5.18], "electron_affinity_hse06_eV": [3.25, 2.13], "mean_tensile_surface_stress_averaged_over_directions_N_per_m": 0.0, "outer_atoms_move_out_from_slab_middle_A": [{"O": 0.04}, {"Bi": -0.21, "O": {"least": -0.51, "greatest": -0.06}}]}, "structure": {"cell": {"a": 7.881, "b": 10.914, "c": 7.612}, "sites": [["Bi", "4a", 0.049, 0, 0], ["Bi", "8c", 0.2381, 0.2564, 0.7586], ["Nb", "4a", 0.5067, 0, 0], ["O", "4b", 0, 0.1354, 0.25], ["O", "4b", 0, 0.5543, 0.25], ["O", "4b", 0, 0.8622, 0.25], ["O", "8c", 0.1601, 0.3701, 0.0537], ["O", "8c", 0.2039, 0.3849, 0.4616]], "relaxed_in": "r²SCAN", "starting_structure": "a calculated one from the Alexandria database", "slab": {"atoms": 66, "thickness_A": 22.8, "surface_cell": {"a": 6.73, "b": 6.73, "gamma": 108.3}}}, "ground_state": {"method": "r²SCAN", "program": "dft", "energy_above_hull_meV_per_atom": 17, "magnetic_order": "none"}, "notes_on_the_results": {"notes": ["The surface stress isn't converged with thickness: a thinner slab gives 0.4 N/m.", "The values leave out spin–orbit coupling, which takes the crystal's gap from 2.34 to 2.19 eV, and can move both band edges.", "The remaining notes are on the crystal's structure and ground state.", "The crystal lies 17 meV per atom above another structure of this formula, one built by analogy with a form of Sm₃NbO₇, in space group P-1.", "Without spin–orbit coupling, a wide gap in r²SCAN of an oxide of Bi is typically within about 10% of the measured edge of absorption."]}, "run_times": {"this_property": ["The learned potential PET-OMat, first guess at the structure, which DFT may not use (22 atoms): 9 s on 4 vCPUs (Intel Xeon).", "The learned potential PET-OMat, screening and relaxations of candidate slabs, 4 runs: from 93 s (at most 128 atoms, 1 face) to 10 min (at most 128 atoms, 13 faces) on 16 vCPUs, summing to 18 min.", "r²SCAN single point, 9 runs (9 k-points, cell with vacuum): from 13 s (44 atoms) to 48 s (66 atoms) on 16 vCPUs (AMD EPYC), summing to 4.5 min.", "r²SCAN single point, 6 runs: from 19 s (22 atoms, 36 k-points) to 36 s (44 atoms, 4 k-points, cell with vacuum) on 4 vCPUs (AMD EPYC), summing to 2.8 min.", "r²SCAN relaxation in a fixed cell, 7 runs (9 k-points, cell with vacuum): from 28 s (44 atoms, 7 steps) to 94 s (66 atoms, 9 steps) on 16 vCPUs (AMD EPYC), summing to 6.2 min.", "r²SCAN single point with band energies, 3 runs (66 atoms, 9 k-points, cell with vacuum): from 46 s (bands at 16 k-points) to 79 s (bands at 20 k-points) on 16 vCPUs (AMD EPYC), summing to 3.3 min.", "r²SCAN single point with band energies, 2 runs (22 atoms, bands at 1 k-point): 16 s (3×3×3 k-mesh) and 20 s (45 k-points) on 4 vCPUs (AMD EPYC).", "HSE06 single point with band energies (22 atoms, 45 k-points, bands at 4 k-points): 62 s on 16 vCPUs (AMD EPYC).", "HSE06 single point, 3 runs (44 atoms, 4 k-points, cell with vacuum): 10 to 13 min each on 16 vCPUs (AMD EPYC), summing to 35 min.", "Together these used 18 vCPU-hours.", "These runs were for 4 cuts of its faces together."]}}